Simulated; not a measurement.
{"formula": "Ti2Pt2AlSb", "space_group": "I-42d", "property": "Raman spectrum", "method": {"name": "harmonic modes at Γ, from force constants, Born charges and Raman tensors by perturbation theory in r²SCAN, with Placzek's formula for a powder's areas at 532 nm and 300 K, off resonance", "program": "The DFT code, with our own scripts for the modes, their symmetries and their areas", "known_error": "In our tests on 40 insulators, half of 110 measured Raman lines were met within 1.4%, and nine in ten within 7%; the line of largest area was the one that is measured strongest in 8 of 10 crystals (whose spectra we took from memory), and no efficiency was set against a measured one."}, "notes": ["Strongest means of largest area. Widths aren't calculated, and a narrow line may stand taller.", "Only a few kinds of bond are examined in naming a mode's motion, so it may also stretch others.", "Polar modes are given at their transverse frequencies, with only the Raman area that is scattered within about 15 cm⁻¹ of those. Their longitudinal and oblique waves scatter at other frequencies, and are left out of the lines, the total and the shares.", "Stability away from Γ wasn't calculated.", "The values leave out spin–orbit coupling.", "The remaining notes are on the crystal's structure and ground state.", "In an intermetallic compound, boride, carbide or silicide of a transition metal, the gap in r²SCAN can be too wide as well as too narrow.", "With spin–orbit coupling a gap in r²SCAN is usually too narrow, so it needn't be nearer the real one than the gap without."], "caution": "Some of these results are doubtful; see the notes after them.", "structure": {"cell": {"a": 6.091, "c": 12.174}, "sites": [["Ti", "8c", 0, 0, 0.2446], ["Pt", "8d", 0.2363, 0.25, 0.125], ["Al", "4a", 0, 0, 0], ["Sb", "4b", 0, 0, 0.5]], "relaxed_in": "r²SCAN", "starting_structure": "a calculated one from the Open Quantum Materials Database"}, "values": {"lines_allowed_by_symmetry": 20, "strongest_line_cm-1": 253, "strongest_line_percent_of_area": 33, "strongest_line_efficiency_1e-9_per_cm_per_sr": 5700, "total_efficiency_1e-9_per_cm_per_sr": 17000, "lines": [{"frequency_cm-1": 97, "symmetry": "E", "area_percent_of_strongest": 3, "kinetic_energy_and_motion": "Pt 72%, Sb 26%"}, {"frequency_cm-1": 107, "symmetry": "E", "area_percent_of_strongest": "<1", "kinetic_energy_and_motion": "Pt 89%"}, {"frequency_cm-1": 112, "symmetry": "B1", "area_percent_of_strongest": "<1", "kinetic_energy_and_motion": "Pt 57%, Sb 39%"}, {"frequency_cm-1": 117, "symmetry": "B2", "area_percent_of_strongest": "<1", "kinetic_energy_and_motion": "Pt 79%, Sb 20%"}, {"frequency_cm-1": 128, "symmetry": "A1", "area_percent_of_strongest": 36, "kinetic_energy_and_motion": "Pt 99%"}, {"frequency_cm-1": 149, "symmetry": "E", "area_percent_of_strongest": "<1", "kinetic_energy_and_motion": "Sb 51%, Pt 23%, Ti 23%; stretches Pt–Sb"}, {"frequency_cm-1": 162, "symmetry": "B1", "area_percent_of_strongest": "<1", "kinetic_energy_and_motion": "Sb 41%, Pt 39%, Ti 15%; stretches Pt–Sb"}, {"frequency_cm-1": 167, "symmetry": "E", "area_percent_of_strongest": 6, "kinetic_energy_and_motion": "Sb 63%, Pt 19%, Ti 17%; stretches Pt–Sb"}, {"frequency_cm-1": 181, "symmetry": "B2", "area_percent_of_strongest": 5, "kinetic_energy_and_motion": "Sb 61%, Pt 36%; stretches Pt–Sb"}, {"frequency_cm-1": 203, "symmetry": "E", "area_percent_of_strongest": 16, "kinetic_energy_and_motion": "Ti 71%, Al 25%"}, {"frequency_cm-1": 214, "symmetry": "E", "area_percent_of_strongest": 18, "kinetic_energy_and_motion": "Ti 53%, Pt 25%"}, {"frequency_cm-1": 226, "symmetry": "B2", "area_percent_of_strongest": 15, "kinetic_energy_and_motion": "Ti 70%, Pt 22%"}, {"frequency_cm-1": 226, "symmetry": "B1", "area_percent_of_strongest": "<1", "kinetic_energy_and_motion": "Ti 52%, Al 25%, Sb 19%"}, {"frequency_cm-1": 253, "symmetry": "E", "area_percent_of_strongest": 100, "kinetic_energy_and_motion": "Ti 71%, Al 20%"}, {"frequency_cm-1": 258, "symmetry": "A1", "area_percent_of_strongest": 50, "kinetic_energy_and_motion": "Ti 99%"}, {"frequency_cm-1": 275, "symmetry": "E", "area_percent_of_strongest": 4, "kinetic_energy_and_motion": "Ti 82%"}, {"frequency_cm-1": 307, "symmetry": "B2", "area_percent_of_strongest": 32, "kinetic_energy_and_motion": "Al 87%"}, {"frequency_cm-1": 308, "symmetry": "E", "area_percent_of_strongest": 15, "kinetic_energy_and_motion": "Al 73%, Ti 24%"}, {"frequency_cm-1": 335, "symmetry": "E", "area_percent_of_strongest": 5, "kinetic_energy_and_motion": "Al 58%, Ti 40%"}, {"frequency_cm-1": 341, "symmetry": "B1", "area_percent_of_strongest": "<1", "kinetic_energy_and_motion": "Al 69%, Ti 29%"}], "optical_modes_by_where_symmetry_allows_them": {"Raman": "2A1 + 4B1", "Raman and infrared": "4B2 + 10E", "neither Raman nor infrared": "3A2"}, "mean_electronic_permittivity": 18.26}, "ground_state": {"method": "r²SCAN", "program": "dft", "energy_above_hull_meV_per_atom": 0, "magnetic_order": "none"}, "notes_on_the_results": {"notes": ["With a least direct gap of only 0.95 eV in r²SCAN, the Raman strengths are rough, and in our test a gap of 1.2 eV gave ZnO the wrong strongest line. They grow fast as a gap narrows, so any error in the gap shows in them, and a laser of 2.33 eV that is near the real gap, or above it, gives other strengths, by resonance."]}, "run_times": {"this_property": ["r²SCAN DFPT Γ-point phonons, permittivity and Born charges with their ground state (12 atoms, 5×5×5 k-mesh, further k-points of its own for the field's response): 71 s on 16 vCPUs (Intel Xeon).", "r²SCAN DFPT Raman tensors and χ⁽²⁾ with their ground state (12 atoms, 4×4×4 k-mesh, 6×6×6 k-mesh for the density and further k-points of its own for the field's response): 5.2 min on 16 vCPUs (Intel Xeon).", "Together these used 1.7 vCPU-hours."]}}